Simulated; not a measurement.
{"formula": "SrAgAu2Zn", "space_group": "I-4m2", "property": "electric field gradients and quadrupole couplings", "method": {"name": "r²SCAN", "program": "dft", "known_error": "These runs use's own PAW data, which differ from the ground state's."}, "notes": ["The gradients are for atoms at rest. Vzz is the tensor's principal value of largest size. A coupling is the size of eQVzz/h, for the isotope's tabulated quadrupole moment Q (Stone, IAEA, INDC(NDS)-0833, 2021).", "Spin–orbit coupling is left out, which can move the gradients at and beside Au. In our tests it moved some heavy elements' by next to nothing, and Bi's in Bi₂Se₃ by over half."], "caution": "Some of these results are doubtful; see the notes after them.", "structure": {"cell": {"a": 4.243, "c": 12.302}, "sites": [["Sr", "2a", 0, 0, 0], ["Ag", "2c", 0, 0.5, 0.25], ["Au", "4e", 0, 0, 0.3889], ["Zn", "2d", 0, 0.5, 0.75]], "relaxed_in": "r²SCAN", "starting_structure": "a calculated one from the Alexandria database"}, "values": {"sites": {"Sr": {"Vzz_1e21_V_per_m2": 3.94, "asymmetry": 0.0, "isotope": "87Sr", "quadrupole_coupling_size_MHz": 29.1, "highest_NQR_line_MHz": 4.85}, "Ag": {"Vzz_1e21_V_per_m2": 0.44, "asymmetry": 0.0}, "Au": {"Vzz_1e21_V_per_m2": -21.5, "asymmetry": 0.15, "Vzz_axis": "along c (towards a neighbouring Au)", "isotope": "197Au", "quadrupole_coupling_size_MHz": 284, "highest_NQR_line_MHz": 143}, "Zn": {"Vzz_1e21_V_per_m2": -0.35, "asymmetry": 0.0, "isotope": "67Zn", "quadrupole_coupling_size_MHz": 1.02, "highest_NQR_line_MHz": 0.307}}}, "ground_state": {"method": "r²SCAN", "program": "dft", "energy_above_hull_meV_per_atom": 57, "magnetic_order": "none"}, "notes_on_the_results": {"notes": ["By Löwdin's projections in the DFT code, Au's d orbitals hold 9.75 electrons, and dxy + dx²−y² − (dxz + dyz)/2 − dz² is +0.01, with z along the axis of Vzz. These counts move charge from anions to cations, so they compare only between sites with like neighbours, and to about 0.03 electron. A positive imbalance makes Vzz more positive, but uneven p orbitals, which aren't counted, often outweigh it.", "The gradient at Au is less sure than the known error says. Those of linear gold(I) were 11 to 38% too small, and those of square-planar gold(III) up to 1.9 mm/s off, most of all where the measured one is near zero.", "At Sr, Ag and Zn, a coarser mesh of k-points may change the gradient by up to a quarter, or by 0.04 × 10²¹ V/m² where it is small."]}, "run_times": {"this_property": ["r²SCAN single point with electric field gradients (5 atoms, 4,000 k-points): 62 s on 4 vCPUs (Intel Xeon).", "r²SCAN single point with electric field gradients on a coarser k-mesh as a check (5 atoms, 1,728 k-points): 51 s on 4 vCPUs (Intel Xeon).", "r²SCAN single point (5 atoms, 800 k-points): 26 s on 4 vCPUs (AMD EPYC).", "Together these used 9.3 vCPU-minutes."]}}